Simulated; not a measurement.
{"formula": "Ba2GdRuO6", "space_group": "Fm-3m", "property": "orbital make-up of the electronic states", "method": {"name": "r²SCAN, with Löwdin's projections of the states", "program": "our DFT code", "known_error": "In our tests on 61 crystals, our DFT code and VASP agreed within 0.05 eV on a centre and 1 point on a share nine times in ten, but another choice of orbitals often changes a share by 10 to 60% of itself, and typically moves a centre by 0.1 eV, or by 0.3 for an early metal's d and 0.7 for a metal's p."}, "notes": ["Our DFT code projects the states on free atoms' orbitals, made orthogonal by Löwdin's method, and our own script averages over energy, so counts and shares are approximate.", "A shell's centre is the mean energy of the middle 80% of its filled states, over all its element's atoms, and its marks are the means around their 10% and 90% points. Its count includes its share of the bonds, so a formally empty shell has one too.", "What a shell has below the lowest energy that is counted, as in the 2s bands of N, O and F, is left out, so its count can be short.", "r²SCAN puts Gd's filled 4f states about 3 eV too high, and its empty ones too low.", "Energies are from the valence-band top, and states are counted down to −12 eV, or −17 for Ba 5p. A shell may have gaps between its marks, so its centre is a mean and needn't be a level. Weight in a distant band can pull a mark far out, and the centre too.", "The shares of the highest filled and the lowest empty state are means over any states that are degenerate with them. Those within 0.3 eV can differ, since a flatter band nearby can outweigh that state.", "The rest of the states lies in shells that aren't named, such as most elements' outer s, or in no orbital, as between the atoms. Most metals' empty p shells aren't projected on, so their neighbours' counts and shares take in part of that weight.", "The empty d shell of Ba is projected on for the shares, and not for the counts.", "The d shells of Ba and Gd are wide enough to take in part of the neighbours' states, so their weight in the filled states can be too high.", "These states are calculated without spin–orbit coupling, which would split Ba 5p and Gd 4f.", "The remaining notes are on the crystal's structure and ground state.", "r²SCAN can choose the wrong magnetic order, or give one to a crystal that really has none."], "caution": "The crystal's structure or ground state is in some doubt; see the notes after the results.", "values": {"filled_shells": {"Ba 5p": {"electrons_per_atom": 5.9, "centre_eV": -11.51, "lower_mark_eV": -11.7, "upper_mark_eV": -10.9}, "Gd 5d": {"electrons_per_atom": 1.4, "centre_eV": -3.23, "lower_mark_eV": -7.4, "upper_mark_eV": -1.3}, "Gd 4f": {"electrons_per_atom": 7.1, "centre_eV": -2.53, "lower_mark_eV": -3.1, "upper_mark_eV": -1.7}, "Ru 4d": {"electrons_per_atom": 5.5, "centre_eV": -4.18, "lower_mark_eV": -5.6, "upper_mark_eV": -0.3}, "O 2p": {"electrons_per_atom": 5.0, "centre_eV": -2.54, "lower_mark_eV": -5.0, "upper_mark_eV": -0.9}}, "shares_within_0.3_eV_of_the_valence_band_top_percent": {"O 2p": 54, "Ru 4d": 38, "Ba 5d": 3, "Gd 5d": 1, "Gd 4f": 1, "the rest": 3}, "shares_within_0.3_eV_of_the_conduction_band_bottom_percent": {"Ru 4d": 63, "O 2p": 19, "Gd 5d": 12, "Ba 5d": 4, "the rest": 2}, "shares_of_the_highest_filled_state_percent": {"O 2p": 56, "Ru 4d": 39, "Ba 5d": 3, "the rest": 2}, "shares_of_the_lowest_empty_state_percent": {"Ru 4d": 65, "Gd 5d": 15, "O 2p": 13, "Ba 5d": 5, "the rest": 2}}, "structure": {"cell": {"a": 8.405}, "sites": [["Ba", "8c", 0.25, 0.25, 0.25], ["Gd", "4a", 0, 0, 0], ["Ru", "4b", 0.5, 0.5, 0.5], ["O", "24e", 0.2675, 0, 0]], "relaxed_in": "r²SCAN", "starting_structure": "a calculated one from the Materials Project"}, "ground_state": {"method": "r²SCAN", "program": "our DFT code", "energy_above_hull_meV_per_atom": 0, "magnetic_order": "antiferromagnetic"}, "notes_on_the_results": {"notes": ["The highest energy at which Ba 5p holds most of the states is −11.26 eV, and the next band begins 5.30 eV above that.", "The remaining notes are on the crystal's structure and ground state.", "The crystal's relaxation began in space group C2/m with 10 atoms in the primitive cell, and ended within 0.03 Å of the higher symmetry of space group Fm-3m.", "Without a U, the gap in r²SCAN of a compound with moments on an open d shell can be several times too narrow.", "The ground state leaves out spin–orbit coupling, which is strong on Ru, and can change or remove the moments, and with them the order and any gap."]}, "run_times": {"this_property": ["Our DFT code, r²SCAN single point with density of states, 2 runs (20 atoms, 100 k-points, 700-point k-mesh for the density of states, spin-polarised): 2.3 to 4.0 min each on 16 vCPUs.", "Of these, the runs added for the analysis of the shells (methods run: r²SCAN) used 37 vCPU-minutes.", "Of these, the runs added for the analysis of the band edges (methods run: r²SCAN) used 64 vCPU-minutes.", "A calculation may also rest on runs that weren't added for it."]}}